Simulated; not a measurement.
{"formula": "Sr2V0.5Fe0.5O4", "space_group": "I4/mmm", "property": "random alloy", "of": {"alloy": "Sr2V1-xFexO4", "x": 0.5}, "method": {"name": "r²SCAN+U (U = 2.5 eV on Fe and 1 eV on V) on a special quasirandom cell of 112 atoms, at 0 K and without the entropy of mixing; the gap is HSE06's without spin–orbit coupling, from that cell's highest filled level to its lowest empty one", "program": "The DFT code, and icet 4.0 for the arrangement", "known_error": "In our tests on 44 magnetic insulators of 3d metals, HSE06 missed the measured gap, mostly an edge of absorption, by 0.7 eV on average, and was usually too wide."}, "notes": ["The gap is that of one small arrangement, whose outermost levels may lie on a few atoms, so it can differ in a larger cell.", "In our tests two codes' mixing energies differed by up to 1.3 meV per atom, which here would be 0.04 eV in the interaction parameter.", "HSE06 can hold up the moments of an open d shell, and open a false gap in a compound that is really a metal, or make a real gap far too wide.", "r²SCAN+U can choose the wrong magnetic order for an end member, or give one to a crystal that really has none.", "The distances are means over each shared site's 6 nearest atoms.", "The formation energy is relative to fcc Sr (ferromagnetic in r²SCAN, unlike the real metal; the moments lower it by about 8 meV per atom), Fe's fitted energy, V's fitted energy and O₂'s fitted energy.", "Our list of phases has no other structure of this formula, so none was compared."], "caution": "Some of these results are doubtful; see the notes after them.", "structure": {"cell": {"a": 3.876, "c": 12.566}, "sites": [["Sr", "4e", 0, 0, 0.3554], [{"V": 0.5, "Fe": 0.5}, "2a", 0, 0, 0], ["O", "4c", 0, 0.5, 0], ["O", "4e", 0, 0, 0.1574]], "relaxed_in": "r²SCAN+U", "starting_structure": "one between the relaxed Sr2VO4 and Sr2FeO4, both begun in the structure of Sr2VO4, which is a measured one from the Crystallography Open Database"}, "values": {"band_gap_eV": 1.94, "mixing_energy_meV_per_atom": -49.3, "interaction_parameter_eV_per_shared_site": -1.379, "formation_energy_eV_per_atom": -2.813, "net_spin_moment_μB_per_atom": 0.0, "mean_sizes_of_spin_moments_in_atomic_spheres_μB": {"Fe": 3.85}, "density_g_per_cm3": 5.15, "volume_Å3_per_atom": 13.48, "volume_above_vegards_law_percent": 1.6, "mean_nearest_neighbour_distances_Å": {"V–O": 1.9, "Fe–O": 2.01}}, "ground_state": {"method": "r²SCAN+U", "program": "dft", "energy_above_hull_meV_per_atom": 44}, "notes_on_the_results": {"notes": ["Among measured and predicted phases the hull is of Sr3V2O8 (R-3m), Sr3Fe2O6 (I4/mmm) and SrO (Fm-3m), and lies 93 meV per atom below the end members in this structure, from which the mixing energy is taken.", "The cell's spins were started in the antiferromagnetic order that was found for Sr2VO4, with its ions' orbitals filled as in the end members. Another cell, which was started in Sr2FeO4's order, gave a mixing energy of −43.9 meV per atom, at x = 0.533. No other start was tried, so a lower state may exist, and a real alloy's spins may be disordered. The mixing energy is taken from each end member's own lowest state, which for Sr2FeO4 is ferromagnetic.", "A U can give moments to a compound with one d electron that really has none, as it does the metal SrVO₃, and VO₂, whose ions really pair. An end member here has similarly small moments, so the alloy's values may share that doubt.", "The structure is the supercell's average, in Sr2VO4's symmetry, and the atoms lie up to 0.22 Å from its sites. A learned potential took the relaxation's first steps, and DFT finished it."]}, "run_times": {"this_property": ["r²SCAN+U single point, 33 runs: from 4 s (14 atoms, 36 k-points, spin-polarised, light settings) to 1.7 min (7 atoms, 100 k-points, spin-polarised) on 4 vCPUs, summing to 8.2 min.", "r²SCAN+U single point, 10 runs (spin-polarised): from 6 s (14 atoms, 144 k-points, light settings) to 76 s (14 atoms, 256 k-points) on 16 vCPUs (AMD EPYC), summing to 4.5 min.", "r²SCAN+U single point, 2 runs (spin-polarised): 40 min (105 atoms, 80 k-points) and 63 min (112 atoms, 75 k-points) on 32 vCPUs (Intel Xeon).", "r²SCAN+U search for the lowest filling of the orbitals, 7 runs (spin-polarised, light settings): from 4 s (7 atoms, 32 k-points) to 3.7 min (14 atoms, 3×3×3 k-mesh) on 4 vCPUs (AMD EPYC), summing to 6.5 min.", "r²SCAN+U relaxation (7 atoms, 243 k-points, spin-polarised, 7 steps): 40 s on 4 vCPUs (AMD EPYC).", "r²SCAN+U relaxation, 8 runs (spin-polarised): from 20 s (14 atoms, 120 k-points, 3 steps) to 18 min (14 atoms, 120 k-points, 17 steps) on 16 vCPUs (AMD EPYC), summing to 25 min.", "r²SCAN+U relaxation, 2 runs (spin-polarised, 6 steps): 62 min (105 atoms, 36 k-points) and 2.0 h (112 atoms, 48 k-points) on 32 vCPUs.", "r²SCAN+U relaxation, with its SCF unconverged (14 atoms, 120 k-points, spin-polarised, 5 steps): 1.9 min on 16 vCPUs (AMD EPYC).", "r²SCAN+U single point with band energies, 5 runs (spin-polarised): from 11 s (7 atoms, 1,600 k-points, bands at 14 k-points) to 18 s (14 atoms, 200 k-points, bands at 37 k-points) on 16 vCPUs (AMD EPYC), summing to 72 s.", "r²SCAN+U single point with band energies, 2 runs (112 atoms, 75 k-points, spin-polarised): 49 min (bands at 53 k-points) and 64 min (bands at 23 k-points) on 32 vCPUs.", "The learned potential PET-OMat, first guess at the structure, which DFT may not use (7 atoms): 6 s on 4 vCPUs (Intel Xeon).", "The learned potential PET-OMat, relaxations of the shaken end members, with the choice of their supercell, 2 runs: 27 s (105 atoms) and 27 s (112 atoms) on 4 vCPUs (Intel Xeon).", "icet and the learned potential PET-OMat, search for a special quasirandom structure, and its relaxation to start DFT from, 2 runs: 32 s (105 atoms) and 39 s (112 atoms) on 4 vCPUs (Intel Xeon).", "r²SCAN+U relaxation, unconverged, 6 runs (spin-polarised, 6 steps): from 64 min (105 atoms, 36 k-points) to 2.6 h (112 atoms, 48 k-points) on 32 vCPUs, summing to 11 h.", "HSE06 single point with band energies, with its SCF unconverged (112 atoms, 4 k-points, bands at 1 k-point, spin-polarised): 24 min on 32 vCPUs (Intel Xeon).", "HSE06 single point with band energies (112 atoms, 4 k-points, bands at 1 k-point, spin-polarised): 95 min on 32 vCPUs (Intel Xeon).", "Together these used 650 vCPU-hours.", "Its runs, timed or not, include those on its pure end members."]}}